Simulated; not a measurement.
{"formula": "NiRh4Ir2Pt2", "space_group": "C2/m", "property": "plasma frequency and Fermi velocity", "method": {"name": "r²SCAN", "program": "The DFT code and BoltzTraP2 26.3.1", "known_error": "In our tests on 28 metals, its plasma frequencies missed the measured ones by 13% in the median and were mostly too high, most of all in the magnets Fe and FeSn, at 1.7 and 2.6 times the measured."}, "notes": ["BoltzTraP2 interpolated the bands from 14054 irreducible k-points. The sums over the Fermi surface are at 300 K, without spin–orbit coupling. The plasma frequency is Drude's, unscreened. All electrons are taken to have one mean free path λ, which isn't calculated. Correlations that make electrons heavier are left out.", "These are the figures of the magnetic order that is given, and can change much with that order.", "The remaining notes are on the crystal's structure and ground state.", "r²SCAN can give a metal moments that are too large, or that the real one lacks, and can choose the wrong order."], "values": {"plasma_frequency_eV": 3.72, "rms_fermi_velocity_1e5_m_per_s": 2.54, "resistivity_times_mean_free_path_1e-16_ohm_m2": 10.1, "lowest_plasma_frequency_eV": 3.18, "highest_plasma_frequency_eV": 4.11, "resistivity_times_mean_free_path_along_best_axis_1e-16_ohm_m2": 8.88, "resistivity_times_mean_free_path_along_worst_axis_1e-16_ohm_m2": 13.0}, "structure": {"cell": {"a": 11.446, "b": 3.817, "c": 6.041, "beta": 108.55}, "sites": [["Ni", "2a", 0, 0, 0], ["Rh", "4i", 0.2177, 0, 0.3248], ["Rh", "4i", 0.4442, 0, 0.6784], ["Ir", "4i", 0.3335, 0, 0.0025], ["Pt", "4i", 0.1111, 0, 0.6687]], "relaxed_in": "r²SCAN", "starting_structure": "a calculated one from the Alexandria database"}, "ground_state": {"method": "r²SCAN", "program": "dft", "energy_above_hull_meV_per_atom": 57, "magnetic_order": "antiferromagnetic"}, "notes_on_the_results": {"notes": ["The plasma frequency is 4.11 eV along [10−1], 3.81 along b and 3.18 at 23° from the normal to the ab plane, with a root mean square of 3.72. On their own k-mesh, these sums have 1.14 states per eV and atom at the Fermi level.", "The resistivity times λ is 8.88 × 10⁻¹⁶ Ω m² along [10−1], 9.24 along b and 13.0 at 24° from the normal to the ab plane, with a harmonic mean of 10.1."]}, "run_times": {"this_property": ["r²SCAN single point with band energies, 86 runs (18 atoms, 432 k-points, spin-polarised): from 37 s (bands at 96 k-points) to 4.5 min (bands at 279 k-points) on 16 vCPUs, summing to 2.2 h.", "BoltzTraP2, band interpolation and Boltzmann transport, 4 runs (18 atoms): from 8 s (32 bands, 96 irreducible k-points) to 26 s (34 bands, 1,675 irreducible k-points) on 4 vCPUs (AMD EPYC), summing to 56 s.", "BoltzTraP2, band interpolation and Boltzmann transport, 2 runs (18 atoms, 34 bands): 2.1 min (4,888 irreducible k-points) and 10 min (14,054 irreducible k-points) on 32 vCPUs (AMD EPYC).", "Together these used 41 vCPU-hours."]}}